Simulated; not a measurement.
{"formula": "Ag2P3", "space_group": "C2/m", "property": "relaxed structure and formation energy", "method": {"name": "r²SCAN", "program": "dft", "known_error": "On compounds other than oxides and halides in our tests, it missed measured formation enthalpies by 0.06 eV per atom and volumes by 1.6% on average. Its competing phases and elements may have used any of our builds. Put on one zero, their energies agreed within 0.13 meV per atom in nine of ten, but about one magnetic run in fifty ended in another state."}, "notes": ["A learned potential took the relaxation's first steps, and DFT finished it. No distortion of lower symmetry was looked for, except any that an order of spins or orbitals brings, so the crystal may be unstable against one.", "The hull is built from a list of measured and predicted phases of these elements, in the same method. Most of those were relaxed by a learned potential and then loosely by DFT, which in a few left the potential's cell as it was.", "In our tests the cohesive energies of 22 transition metals missed by 0.4 eV per atom on average, and a compound carries its elements' errors in proportion.", "A label such as Ag1 counts that element's sites, in the structure's order.", "The formation energy is relative to fcc Ag and black P (measured enthalpies usually start from red P or else from white P, which lies higher).", "Our list of phases has no other structure of this formula, so none was compared."], "caution": "Some of these results are doubtful; see the notes after them.", "values": {"formation_energy_eV_per_atom": -0.031, "energy_above_hull_meV_per_atom": 14, "cohesive_energy_eV_per_atom": 3.21, "band_gap_eV": 0.61, "gap_is_direct": false, "least_direct_gap_eV": 1.16, "density_g_per_cm3": 5.24, "volume_Å3_per_atom": 19.57, "magnetic_order": "none", "dimensions_of_bonding": 3, "is_polar": false, "nearest_neighbours_Å": {"P–P": 2.18, "Ag–P": 2.39}, "neighbours": {"Ag1": "2 P at 2.39 Å (180° apart) and 2 Ag at 2.99 Å", "Ag2": "4 P (2 at 2.42 and 2 at 2.96 Å, the nearest two 167° apart) and 1 Ag at 2.99 Å [AgP₄, with angles of 89, 98, 119 and 167°]", "P1": "3 P (2 at 2.21 and 1 at 2.25 Å) and 2 Ag at 2.96 Å", "P2": "2 P at 2.18 and 2.21 Å and 2 Ag at 2.39 and 2.42 Å"}, "lowest_mixture_of_other_formulas": [{"formula": "Ag3P11", "space_group": "Cm", "share_of_atoms": 0.764, "formation_energy_eV_per_atom": -0.06, "structure_is_from": "the Materials Project"}, {"formula": "Ag", "share_of_atoms": 0.236}], "energy_above_that_mixture_meV_per_atom": 14}, "measured": ["Measured on Ag2P3 (phase not stated): density 4.63 g/cm³ (293 K)."], "structure": {"cell": {"a": 5.984, "b": 14.839, "c": 4.681, "beta": 109.64}, "sites": [["Ag", "4e", 0.25, 0.25, 0], ["Ag", "4h", 0, 0.1007, 0.5], ["P", "4i", 0.32, 0, 0.0256], ["P", "8j", 0.1698, 0.3814, 0.6846]], "relaxed_in": "r²SCAN", "before_relaxation": {"source": "a calculated one, made by putting other elements into a structure from the Materials Project or the Crystallography Open Database and relaxing it with the learned potential PET-OMat", "space_group": "C2/m", "cell": {"a": 6.068, "b": 14.932, "c": 4.664, "beta": 109.54}, "sites": [["Ag", "4e", 0.25, 0.25, 0], ["Ag", "4h", 0, 0.1, 0.5], ["P", "4i", 0.3204, 0, 0.0199], ["P", "8j", 0.1704, 0.3819, 0.6846]]}}, "notes_on_the_results": {"notes": ["With a gap as narrow as this crystal's, r²SCAN can put the wrong valley lowest, as it does in Ge.", "Through its 2 P, Ag1 shares corners with 2 Ag (Ag–P–Ag 107°). Through its 4 P, Ag2 shares an edge with 1 Ag, and corners with 2 Ag (Ag–P–Ag 107°).", "The relaxed crystal is itself among the listed phases, one built by analogy with a form of Au₂P₃.", "No moments survive from a start with parallel spins.", "The band gap is indirect, from Γ to the zone-boundary point k = (0, 0, 0.5). The least direct gap lies at a point near k = (0.19, 0, −0.35). Here k is in the reciprocal axes of the conventional cell.", "At its size, the gap in r²SCAN is typically 20 to 40% too narrow, by our tests, and can be under half the real one."]}, "run_times": {"relaxation_and_ground_state": ["r²SCAN single point, 3 runs (10 atoms): from 10 s (256 k-points) to 16 s (240 k-points) on 4 vCPUs, summing to 41 s.", "r²SCAN relaxation (10 atoms, 108 k-points, 6 steps): 17 s on 4 vCPUs (Intel Xeon 6975P-C).", "r²SCAN single point with band energies, 2 runs (10 atoms, 135 k-points): 25 s (bands at 212 k-points) and 39 s (bands at 20 k-points) on 4 vCPUs.", "Together these used 8.1 vCPU-minutes."]}}